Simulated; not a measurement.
{"title": "Selective deposition: HfCl₄ [hafnium tetrachloride] on a layer of the inhibitor hexyne [3-hexyne] on bare Mo(110)", "layer": {"each_molecule_binds_by": "hexyne → C₆H₉* + ½ H₂", "molecules_in_the_full_cell": 5, "molecules_per_nm2": 3.3, "note": "The layer is taken as given here, whether or not it would form and last at a process's temperature."}, "notation": "A star marks what is bound to the surface, and an inhibitor's group is written as its formula in square brackets.", "series": [{"series": "Selective deposition: HfCl₄ [hafnium tetrachloride] on a layer of hexyne [3-hexyne] on each surface", "what_changes": "the surface"}, {"series": "Selective deposition: each precursor on a layer of hexyne [3-hexyne] on bare Mo(110)", "what_changes": "the precursor"}, {"series": "Selective deposition: HfCl₄ [hafnium tetrachloride] on a layer of each inhibitor on bare Mo(110)", "what_changes": "the inhibitor"}], "method": {"slab": "The slab was cut from the bulk crystal, with 4 atomic layers. The lowest 2 are held at the bulk's places. Its pattern was then repeated in a wider cell. Learned potentials proposed the layer's packing. For this record DFT relaxed all but the 44 held atoms of the slab's 163 (Mo₈₈C₃₀H₄₅), in a periodic cell of 12.96 by 13.34 Å at 117° (1.54 nm²) that is 30 Å high. Those atoms and that height are the full layer's.", "dft": "Plane-wave PAW DFT, with a cutoff of 510 eV (around which the plane waves fade out), a 2×2 mesh of k-points shifted from Γ by 0.5 and 0.5 of a step, Gaussian smearing of 0.2 eV and a dipole correction. Each gas is one molecule in a box, at the same cutoff. Structures were converged on r²SCAN+rVV10's own forces, to 0.05 eV/Å, or at worst 0.1, unless a doubt says otherwise, by our optimiser, in which a learned potential only chooses the next point. Each energy is then a single point with a search for lower electronic states, magnetic ones included. The values in optB88-vdW and rev-vdW-DF2 are such single points on r²SCAN+rVV10's structures, and not those methods' own minima or saddles.", "search": "The structures were proposed by the potential PET-MAD (PET-MAD-S 1.6, learned from r²SCAN without spin), with D3(BJ) added. For binding, the whole precursor was dropped on the layer from up to 32 starts, and the lowest were briefly annealed with the layer. A reaction's own start counts as bound too, unless the potential's way in to it has a hump that would hinder it. A lower start behind such a hump is noted, or listed as a reaction if it binds by over 1.8 eV. Each search's energies count from the lowest, in DFT, of a few forms of the layer alone, among them any lower one that it had itself made. These reactions were searched, unless a note says otherwise: the sort that is fastest on the clean face and up to two others, at the roomiest places that the layer leaves, and the likeliest of a few sorts of attack on the inhibitor. For each, the precursor was lowered into the layer from up to 32 starts, held with its bonds half made, and annealed. The lowest structures were climbed to saddles, or scanned along those bonds. Where the top was low, the precursor was also drawn back out by stages, to look for a higher point on its way in. DFT then converged the best path's top and its products, but didn't follow the path between them. A saddle has a negative curvature in DFT along the reacting bonds, and may have soft unstable motions besides. Where none was reached, the top is a structure that springs held, without the springs' energy, which can lie above or below the true saddle. Where the way in has a top too, the values are for the one whose free energy at 500 K is estimated to be higher, and each rate takes whichever is higher by its own method and temperature. A second learned potential also annealed some of the best structures, and its structure is used where DFT found that clearly lower. A lower pose or path, or another reaction altogether, may exist.", "states": "All of these are r²SCAN+rVV10's, unless a key names another method. An atom's number is its place in the cell, and a bonded neighbour is any atom within about 1.3 times the sum of the covalent radii, which at a saddle can be a mere contact. Energies count from the surface before the step, with any arriving gas far away. The dipole is the whole cell's, and is positive where its positive end is on top. The room above a site is the mean distance to the inhibitors' nearest heavy atom from points 1.5, 3 and 4.5 Å above it, each counted up to 6 Å. Positions are those of the precursor and the atoms that hold it, with the vacuum along +z.", "rates": "Rates are by transition-state theory, from each named method's energies on r²SCAN+rVV10's structures, with a value for each temperature. The spread is the range of the methods' logarithms. rev-vdW-DF2 and optB88-vdW are close kin, so their agreement shows little. Gases are ideal, with their translation, rigid rotation, symmetry number and spin. Vibrations from the clean face are r²SCAN+rVV10's harmonic ones for the same sort of state without the inhibitor, so they leave out any entropy that crowding takes. Estimated vibrations come from a rule of ours, which turns a gas's rigid motions into soft vibrations and is fitted to calculated ones, so their prefactors are only typical ones. On 919 calculated states, most of them outside that fit, it misses the free energy's thermal part by 12% on average (about 13-fold in a rate at 280 °C), and by far more with bulky ligands, so it's shifted to match a like calculated state where there is one. Every site is taken to cover 0.2 nm², to match the calculated one, to ignore its neighbours and to trap each molecule that strikes it while it's empty. Desorption follows from that by detailed balance. “At once” marks a constant over kT/h, about 10¹³ s⁻¹, where this theory fails and no spread is given. A reaction's rate is how fast an unreacted site is converted for good, if that were its only reaction. A product can fall back until its by-product leaves, or until a further step uses it up, which is assumed to take a second. Only the time that a site spends unreacted is counted, unless a reaction's note says otherwise, so a rate can exceed that step's. The rate includes the wait for a molecule, so it can't exceed the collisions, and methods that all reach that limit may still differ on the barrier. Tunnelling, other conformers and a weakly bound molecule's free gliding are left out, so the spread isn't the whole error. These are single steps on an ideal face, and not rates of growth. An unbonded top on the way in has a loose molecule's estimate, plus 0.14 eV at 500 K, which is the mean excess of six such tops' own vibrations on oxides."}, "known_errors": ["This method's transition states missed our check against measurements: r²SCAN+rVV10 put 18 of 19, mostly of small molecules on silicon and metals, lower against the gas than experiments do, and was off by 0.38 eV on average (76% of their mean size, or 3.7 decades in a rate at 250 °C), and rev-vdW-DF2 by 0.30 eV (59%). A second check judged r²SCAN+rVV10's mean errors by pass marks that we fixed beforehand. Its measurements are mostly of small molecules, and its desorptions mostly of weakly bound ones, near 200 K. The 55 free-energy barriers to desorption from metals were 22% off, mostly too high, which passes, but is no better than guessing one value for all (rev-vdW-DF2 was 30% off, mostly too low, and misses). Without Au and Ag r²SCAN+rVV10's error is 32%, which would miss. The 31 on bare oxides and graphite were 18% off, which passes (rev-vdW-DF2 was 29% off, and misses). The 20 prefactors of desorption were 1.5 decades off, mostly too high, which only just passes, but is no better than guessing one value for all. The 16 free-energy barriers to a first reaction on metals were 26% off, mostly too low, which misses (rev-vdW-DF2 was 26% off, mostly too low, and misses). The 14 free-energy barriers to a layer's decomposition on metals were 51% off, mostly too high, which misses, and is no better than guessing one value for all (rev-vdW-DF2 was 50% off, and misses). The worst was four times too high, in a perfect layer that left its fragments no free site, and 3 more layers gave no value. The 10 chances that a precursor reacts at a collision were 4.2 decades off, too high in 8, which misses, and is no better than guessing one value for all (rev-vdW-DF2 was 4.0 decades off, too high in 8, and misses). About half of those references are our estimates from the dose that saturates a face, whereas the calculation is for its best site. The 12 chances that H₂ or CH₄ reacts at a collision with a metal were 1.6 decades off, too high in 12, which passes (rev-vdW-DF2 was 1.0 decades off, too high in 10, and passes). The 43 full layers' densities were 27% off, which misses. On metals the outcome was right for 42 of 43 molecules that react on heating, and 18 of 27 that leave whole, which misses. Another 5 of its slowest cases hadn't ended. No rate was checked for a precursor of Mo, Ru or Hf, on a native oxide, or for any precursor on a layer.", "The layer is one packing in a small periodic cell, on an ideal slab, and a missing molecule repeats in every cell. A real layer has a range of gaps, and boundaries and dirt, and can spread aside to make room. A co-reactant can also change it, as by hydrolysing a silane's remaining ligands. So these numbers don't say whether a real film grows. No barrier in a layer has been checked against a measurement.", "Forty cases on layers were searched again, from another seed and with twice the effort. In r²SCAN+rVV10, 76 bound states moved by 0.06 eV on average (5% of the binding), and three were lower by 0.2 to 0.9 eV. 126 reactions' tops moved by 0.15 eV (13% of their mean distance from the gas's level): 12 were lower by 0.2 to 1.3 eV, and 14 higher by 0.2 to 1.0. So the fastest rate at 250 °C moved over a hundredfold on 17 of 75 faces. Both searches share their potentials and their rules for sites, and can miss the same path.", "Outside the rates, energies are electronic ones, extrapolated to no smearing, with no zero-point, thermal or entropy terms and no spin–orbit coupling. They hold for this slab and coverage, and the slab's size wasn't varied for this case.", "These are calculated steps on ideal slabs, and no forecast of whether or where a film grows, even where the methods agree. A rule that we built on such steps called 22 of 50 published cases of selective deposition rightly (44%), where always saying “no selectivity” gets 25."], "on_the_full_layer": {"the_layer_alone": {"room_above_the_roomiest_site_Å": 2.3, "work_function_eV": 3.39, "dipole_e_Å": 1.23}, "binding": {"value": {"quantity": "adsorption energy of the whole precursor, which is negative where it binds", "eV": {"r²SCAN+rVV10": -0.52, "optB88-vdW": -0.61, "rev-vdW-DF2": -0.43}, "agreement": "The slab's 3 methods with dispersion agree on the sign, and span 0.18 eV, or 35% of r²SCAN+rVV10's value."}, "held_by": "no bond or hydrogen bond, going by distances", "shortest_distances_Å": {"its Hf to an inhibitor's H": 2.57}, "height_of_its_Hf_above_the_undisturbed_layer's_highest_heavy_atom_Å": 2.5, "bader_charge_of_the_bound_molecule_e": -0.02}, "reactions": [{"sort": "scission of its Hf–Cl bond", "equation": "HfCl₄ → HfCl₃* + Cl*", "outcome": "Its products didn't keep their bonds as DFT relaxed them."}], "not_searched": ["No attack on the inhibitor was searched, since none of the usual sorts suits it and this precursor."], "rates": {"celsius": [150, 250, 350], "gas_pressure_Pa": 10, "log10_collisions_with_a_site_per_second": [4.2, 4.1, 4.1], "the_whole_molecule": {"vibrations": "estimated", "entropy_of_adsorption_J_per_mol_K_at_250_C_and_1_bar": -164, "desorption": {"log10_prefactor_per_second_at_250_C": 16.5, "arrhenius_activation_energy_eV_at_250_C": {"r²SCAN+rVV10": 0.41, "optB88-vdW": 0.5}, "log10_rate_constant_per_second": {"r²SCAN+rVV10": [11.6, 12.5, "at once"], "rev-vdW-DF2": [12.7, "at once", "at once"], "optB88-vdW": [10.5, 11.7, 12.5], "spread": [2.2, null, null]}}, "log10_share_of_sites_taken_if_it_did_not_react": {"r²SCAN+rVV10": [-7.4, -8.4, -9.1], "rev-vdW-DF2": [-8.6, -9.4, -9.9], "optB88-vdW": [-6.4, -7.6, -8.4], "spread": [2.2, 1.8, 1.5]}}}, "notes_on_the_results": {"doubts": ["No reaction with lasting products was found, which doesn't show that there is none."]}}, "on_the_layer_with_one_molecule_missing": {"the_layer_alone": {"room_above_the_roomiest_site_Å": 2.9, "work_function_eV": 3.51, "dipole_e_Å": 1.14}, "binding": {"value": {"quantity": "adsorption energy of the whole precursor, which is negative where it binds", "eV": {"r²SCAN+rVV10": -0.54, "optB88-vdW": -0.65, "rev-vdW-DF2": -0.45}, "agreement": "The slab's 3 methods with dispersion agree on the sign, and span 0.20 eV, or 37% of r²SCAN+rVV10's value."}, "held_by": "no bond or hydrogen bond, going by distances", "shortest_distances_Å": {"its Hf to an inhibitor's H": 2.85}, "height_of_its_Hf_above_the_undisturbed_layer's_highest_heavy_atom_Å": 1.7, "bader_charge_of_the_bound_molecule_e": -0.05, "notes_on_the_results": {"doubts": ["The whole precursor binds more strongly once it has entered between the inhibitors, which is listed as a reaction."]}}, "reactions": [{"sort": "scission of its Hf–Cl bond", "equation": "HfCl₄ → HfCl₃* + Cl*"}, {"sort": "the whole precursor's entry between the inhibitors, to bind there", "equation": "HfCl₄ → HfCl₄*, between the inhibitors"}], "not_searched": ["No attack on the inhibitor was searched, since none of the usual sorts suits it and this precursor."], "rates": {"celsius": [150, 250, 350], "gas_pressure_Pa": 10, "log10_collisions_with_a_site_per_second": [4.2, 4.1, 4.1], "the_whole_molecule": {"vibrations": "estimated", "entropy_of_adsorption_J_per_mol_K_at_250_C_and_1_bar": -164, "desorption": {"log10_prefactor_per_second_at_250_C": 16.5, "arrhenius_activation_energy_eV_at_250_C": {"r²SCAN+rVV10": 0.43, "optB88-vdW": 0.53}, "log10_rate_constant_per_second": {"r²SCAN+rVV10": [11.3, 12.3, 13.0], "rev-vdW-DF2": [12.5, "at once", "at once"], "optB88-vdW": [10.1, 11.3, 12.1], "spread": [2.4, null, null]}}, "log10_share_of_sites_taken_if_it_did_not_react": {"r²SCAN+rVV10": [-7.2, -8.2, -8.9], "rev-vdW-DF2": [-8.3, -9.2, -9.7], "optB88-vdW": [-5.9, -7.2, -8.1], "spread": [2.4, 2.0, 1.6]}}, "reactions": [{"equation": "HfCl₄ → HfCl₃* + Cl*"}, {"equation": "HfCl₄ → HfCl₄*, between the inhibitors"}]}}, "run_times": ["annealing of the layer with the learned potential PET-MAD and D3(BJ), 2 runs (148 to 163 atoms): 433 to 744 s each on 16 vCPUs (AMD EPYC).", "search for the precursor's poses on the layer with the learned potential PET-MAD and D3(BJ), 2 runs (153 to 168 atoms): 448 to 510 s each on 16 vCPUs (AMD EPYC).", "search for the precursor's reaction in the layer with the learned potential PET-MAD and D3(BJ), 2 runs (153 to 168 atoms): 2,353 to 3,074 s each on 16 vCPUs (AMD EPYC).", "r²SCAN+rVV10 relaxation of a molecule in the DFT code, with the learned potential PET-MAD choosing the steps (5 atoms): 25 s on 8 vCPUs (AMD EPYC).", "r²SCAN+rVV10 single point of a molecule in the DFT code, with a search for lower electronic states (5 atoms): 30 s on 8 vCPUs (AMD EPYC).", "r²SCAN+rVV10 relaxation, with the learned potential PET-MAD choosing the steps, 11 runs (148 to 168 atoms): 89 to 751 s each on 16 vCPUs (AMD EPYC, Intel Xeon).", "anneals by molecular dynamics, and relaxations with a learned potential, and not DFT, 5 runs (153 to 168 atoms): 67 to 217 s each on one shared H100.", "r²SCAN+rVV10 single point, with a search for lower electronic states, 11 runs (148 to 168 atoms): 1,015 to 4,472 s each on 16 vCPUs (AMD EPYC, Intel Xeon).", "r²SCAN+rVV10 search for a saddle in the DFT code, with the learned potential PET-MAD choosing the steps, 4 runs (153 to 168 atoms): 265 to 1,142 s each on 16 vCPUs (AMD EPYC).", "r²SCAN+rVV10 held relaxation, with the learned potential PET-MAD choosing the steps, 2 runs (153 to 168 atoms): 237 to 240 s each on 16 vCPUs (AMD EPYC).", "rev-vdW-DF2 single point, with a search for lower electronic states, 11 runs (148 to 168 atoms): 500 to 2,507 s each on 16 vCPUs (AMD EPYC, Intel Xeon).", "optB88-vdW single point, with a search for lower electronic states, 11 runs (148 to 168 atoms): 811 to 2,041 s each on 16 vCPUs (AMD EPYC, Intel Xeon).", "rev-vdW-DF2 single point of a molecule in the DFT code, with a search for lower electronic states (5 atoms): 24 s on 8 vCPUs (AMD EPYC).", "optB88-vdW single point of a molecule in the DFT code, with a search for lower electronic states (5 atoms): 24 s on 8 vCPUs (AMD EPYC)."]}